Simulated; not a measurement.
{"formula": "VPd7", "space_group": "I4/mmm", "property": "Bader charges", "method": {"name": "r²SCAN, with Bader's analysis of the density", "program": "our DFT code", "known_error": "In our tests on over 100 crystals, our DFT code's and VASP's mean charges of an element differed by 0.01 e in the median, and by about 0.3 e at most, in perchlorates, where our DFT code's match a calculation with all the electrons."}, "notes": ["Sites are numbered by element in the order of the structure's list, and are given only where an element's atoms differ by 0.05 e or more.", "A Bader charge is not an oxidation state: in a salt it's usually smaller, and in an alloy it also counts how the atoms share the space.", "Our own script averages the atoms' charges, and gives any maximum of the density on a bond between two like atoms of a non-metal or metalloid to those atoms.", "Electrons between the atoms, as in an electride, count as an atom's unless the density has a maximum there.", "The remaining notes are on the crystal's structure and ground state.", "r²SCAN can give a metal moments that are too large, or that the real one lacks, and can choose the wrong order."], "structure": {"cell": {"a": 3.883, "c": 15.594}, "sites": [["V", "2a", 0, 0, 0], ["Pd", "2b", 0, 0, 0.5], ["Pd", "4e", 0, 0, 0.2508], ["Pd", "8g", 0, 0.5, 0.1204]], "relaxed_in": "r²SCAN", "starting_structure": "a calculated one from the Alexandria database"}, "values": {"mean_charges_e": {"V": 1.32, "Pd": -0.19}, "charges_of_unlike_sites_e": {"Pd1": -0.33, "Pd2": -0.05, "Pd3": -0.22}, "mean_basin_volumes_Å3": {"V": 9.8, "Pd": 15.4}}, "ground_state": {"method": "r²SCAN", "program": "our DFT code", "energy_above_hull_meV_per_atom": 10, "magnetic_order": "antiferromagnetic"}, "run_times": {"this_property": ["Our DFT code, r²SCAN single point with Bader charges, with its SCF unconverged (16 atoms, 400 k-points, spin-polarised): 3.9 min on 16 vCPUs (AMD EPYC).", "Our DFT code, r²SCAN single point with Bader charges (16 atoms, 400 k-points, spin-polarised): 5.2 min on 32 vCPUs (AMD EPYC).", "Together these used 3.8 vCPU-hours."]}}